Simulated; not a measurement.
{"formula": "C12H16N4Na", "space_group": "C2/c", "property": "electric field gradients and quadrupole couplings", "method": {"name": "r²SCAN+rVV10", "program": "dft", "known_error": "In our tests on 74 crystals, none a known magnet or with a U, 83 quadrupole couplings lay typically 10% from the measured ones, but small ones can be far off, and in four salts with nearly degenerate d orbitals Fe's Mössbauer splittings were mostly 1.6 to 3 times too large."}, "notes": ["The gradients are for atoms at rest. Vzz is the tensor's principal value of largest size. A coupling is the size of eQVzz/h, for the isotope's tabulated quadrupole moment Q (Stone, IAEA, INDC(NDS)-0833, 2021). A site's number counts its element's sites in the structure's order.", "The gradients are those of the magnetic state, whose order, uneven filling of the orbitals or slight distortion can give a site a gradient or an asymmetry that the structure's symmetry forbids. Where it makes a site's atoms differ, the largest is given. An NQR line leaves out the hyperfine field of that order, which would split it.", "Our tests had no ²H, and no ¹⁴N in a molecule. Where water or a CH₃, NH₃ or NH₄ group turns, a measured coupling is an average, and can be far smaller.", "The remaining notes are on the crystal's structure and ground state.", "r²SCAN+rVV10 can choose the wrong magnetic order, or give one to a crystal that really has none."], "caution": "The crystal's structure or ground state is in some doubt; see the notes after the results.", "structure": {"cell": {"a": 13.438, "b": 9.57, "c": 10.215, "beta": 112.24}, "sites": [["Na", "4e", 0, 0.109, 0.25], ["C", "8f", 0.0035, 0.4435, 0.326], ["C", "8f", 0.1334, 0.1807, 0.7006], ["C", "8f", 0.141, 0.0076, 0.0683], ["C", "8f", 0.1885, 0.2638, 0.6408], ["C", "8f", 0.1971, 0.0655, 0.5028], ["C", "8f", 0.2223, 0.2094, 0.534], ["N", "8f", 0.0495, 0.3203, 0.1445], ["N", "8f", 0.1065, 0.0454, 0.6665], ["H", "8f", 0.029, 0.3111, 0.0386], ["H", "8f", 0.0302, 0.4575, 0.6548], ["H", "8f", 0.0881, 0.4406, 0.3974], ["H", "8f", 0.1087, 0.2241, 0.7822], ["H", "8f", 0.1308, 0.3313, 0.189], ["H", "8f", 0.1215, 0.1165, 0.041], ["H", "8f", 0.2069, 0.3703, 0.6782], ["H", "8f", 0.2199, 0.0114, 0.4253]], "relaxed_in": "r²SCAN+rVV10", "starting_structure": "a measured one from the Crystallography Open Database"}, "values": {"sites": {"Na": {"Vzz_1e21_V_per_m2": 2.32, "asymmetry": 0.06, "Vzz_axis": "at 85° to its shortest bond (to N)", "isotope": "23Na", "quadrupole_coupling_size_MHz": 5.84, "highest_NQR_line_MHz": 2.92}, "C1": {"Vzz_1e21_V_per_m2": 2.25, "asymmetry": 0.27}, "C2": {"Vzz_1e21_V_per_m2": 2.55, "asymmetry": 0.62}, "C3": {"Vzz_1e21_V_per_m2": 2.74, "asymmetry": 0.63}, "C4": {"Vzz_1e21_V_per_m2": 2.09, "asymmetry": 0.29}, "C5": {"Vzz_1e21_V_per_m2": 2.11, "asymmetry": 0.27}, "C6": {"Vzz_1e21_V_per_m2": 1.99, "asymmetry": 0.1}, "N1": {"Vzz_1e21_V_per_m2": -9.3, "asymmetry": 0.19, "isotope": "14N", "quadrupole_coupling_size_MHz": 4.6, "highest_NQR_line_MHz": 3.66}, "N2": {"Vzz_1e21_V_per_m2": -7.23, "asymmetry": 0.23, "isotope": "14N", "quadrupole_coupling_size_MHz": 3.57, "highest_NQR_line_MHz": 2.89}, "H1": {"Vzz_1e21_V_per_m2": 3.68, "asymmetry": 0.15, "isotope": "2H", "quadrupole_coupling_size_MHz": 0.255, "highest_NQR_line_MHz": 0.2}, "H2": {"Vzz_1e21_V_per_m2": 2.64, "asymmetry": 0.04, "isotope": "2H", "quadrupole_coupling_size_MHz": 0.182, "highest_NQR_line_MHz": 0.139}, "H3": {"Vzz_1e21_V_per_m2": 2.69, "asymmetry": 0.05, "isotope": "2H", "quadrupole_coupling_size_MHz": 0.186, "highest_NQR_line_MHz": 0.142}, "H4": {"Vzz_1e21_V_per_m2": 2.82, "asymmetry": 0.08, "isotope": "2H", "quadrupole_coupling_size_MHz": 0.195, "highest_NQR_line_MHz": 0.15}, "H5": {"Vzz_1e21_V_per_m2": 3.56, "asymmetry": 0.14, "isotope": "2H", "quadrupole_coupling_size_MHz": 0.246, "highest_NQR_line_MHz": 0.193}, "H6": {"Vzz_1e21_V_per_m2": 2.9, "asymmetry": 0.08, "isotope": "2H", "quadrupole_coupling_size_MHz": 0.2, "highest_NQR_line_MHz": 0.154}, "H7": {"Vzz_1e21_V_per_m2": 2.9, "asymmetry": 0.08, "isotope": "2H", "quadrupole_coupling_size_MHz": 0.201, "highest_NQR_line_MHz": 0.155}, "H8": {"Vzz_1e21_V_per_m2": 2.91, "asymmetry": 0.09, "isotope": "2H", "quadrupole_coupling_size_MHz": 0.201, "highest_NQR_line_MHz": 0.156}}}, "ground_state": {"method": "r²SCAN+rVV10", "program": "dft", "energy_above_hull_meV_per_atom": 154, "magnetic_order": "ferromagnetic", "kind_of_order_is_decided_in_this_method": false}, "notes_on_the_results": {"notes": ["The remaining notes are on the crystal's structure and ground state.", "Its volume ends 5% smaller than in the measured structure from which it began.", "The magnetic order is undecided, since no order with opposed spins was tried.", "In r²SCAN+rVV10, a gap as narrow as this crystal's is often half the real one, or less."]}, "run_times": {"this_property": ["r²SCAN+rVV10 single point with electric field gradients (66 atoms, 75 k-points, spin-polarised): 65 s on 16 vCPUs (AMD EPYC)."]}}